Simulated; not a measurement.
{"what": "The least recoil energy that knocks F off a surface, as in sputtering and in the ion step of plasma atomic layer etching", "surface": "bare Al(100), then modified (added F: 8 in the cell, or 6.3 per nm²)", "kick": "It's given to the F atom, along the outward normal.", "series": "Other records change the material, its ending, the modifier, its coverage, the kicked atoms or the angle.", "method": "Born–Oppenheimer molecular dynamics in plane-wave PAW DFT, with r²SCAN in VASP, a cutoff of 400 eV and no dipole correction. It has a shifted 2×2 mesh, Gaussian smearing of 0.2 eV, whose free energy it follows, and the PAW files Al and F.", "search": "The kicked atoms are given one common velocity, and the rest start still, at 0 K. Velocity Verlet moves them on VASP's forces, with no thermostat and a time step that keeps each move under about 0.1 Å. As bonds stretch, the electrons are solved again from spin-polarised starts, and a lower state is taken. A trial near the threshold then goes back to about where that state became the lower. The energy that it still gains is added to the outward motion of the kicked atoms and their ligands. A trial ends once the leading atom has turned back, or has come clear, with whatever it carries, by 2.5 Å more than the covalent radii's sum and at least 4 Å, or by 0.8 Å less once it's over the whole slab and pulled by under 0.2 eV/Å. One that does neither in 1.6 ps or 700 steps, or that nears the slab's next image, counts as not leaving. One that is clear counts as leaving if it has energy to spare. That is its kinetic energy along the normal, less the binding that remains and the numerical drift of the total energy, of which a hot molecule, or one with atoms that weren't kicked, is charged only its rise's share. The binding comes from the slab and the fragment calculated apart, each neutral and as it stands. Kicks are tried until one that takes it off and one that doesn't lie within 6%. That assumes that a stronger kick never does less, which can fail where the atom runs into others or can take them with it. Where that seemed likely, a weaker kick was tried too.", "limits": "This is one site and one direction, and counts only the first flight. What leaves is taken to be neutral, and the electrons stay in their lowest state that was found. Their total spin is free to change, which a real flight may be too quick for, and would then cost more. There are no vibrations, which would spread the threshold, and no spin–orbit coupling, which would lower it for a heavy open-shell atom. It isn't the ion energy at which sputtering begins, since an ion passes on only part of its energy, and that has to be turned outwards.", "check_against_measurements": "Three thresholds in r²SCAN were checked against electron-beam damage. A threshold's largest part is the energy to free an atom, which was checked by 24 elements' cohesive energies, without zero-point or spin–orbit terms. In r²SCAN those are a mean of 0.36 eV (6%) off, and the differences between elements 0.51 eV (25%), of which 94% have the right sign. The three thresholds meet the marks that were set beforehand, but those differences miss theirs, of 20%, so a comparison between elemental solids is rough. Its bonds to other elements weren't checked.", "slab": "Al₈₀F₈, over 127 Å². The slab was cut from the bulk crystal, with 5 atomic layers. The lowest 2 are held at the bulk's places. The modified layer is the lowest, in r²SCAN+rVV10 in our DFT code, of those that learned potentials proposed after 13,954 trial structures. A plasma leaves a layer that is less ordered, and often thicker. Its lattice is r²SCAN+rVV10's, from our DFT code. Its free atoms were relaxed in r²SCAN in VASP, to a largest force of 0.04 eV/Å.", "threshold_in_r²SCAN": {"eV": 8.03, "between_eV": [7.772, 8.199], "found": "where the spare energy vanishes, by interpolation", "the_F_leaves_just_above_it_as": "F", "ratio_to_the_frozen_removal_energy": 1.12}, "the_kicked_atoms": {"about": "In r²SCAN, before the kick. Bonds are judged by distance, up to 1.25 times the covalent radii's sum, but none is counted between a compound's cations, and only one for an H on a non-metal. Bader's charges scatter by about 0.1 e between like atoms.", "kicked_mass_Da": 19.0, "depth_of_the_F_under_the_highest_atom_Å": 0.0, "bonds_to_the_rest_Å": {"F–Al": [1.64]}, "Bader_charges_e": {"the_kicked_F": -0.84, "mean_of_the_atoms_that_hold_it": {"Al": 2.55}}}, "frozen_removal_energy": {"about": "The energy to take the kicked atoms far away with every atom frozen, theirs and the slab's, as single points on the r²SCAN structure. The slab and the free atoms are each neutral, and each the lowest that a few starting spins led to. The other methods start from r²SCAN's electronic states, and only rVV10 has long-range dispersion. Nothing relaxes, so it's more than a desorption energy.", "eV": {"r²SCAN": 7.19, "r²SCAN+rVV10": 7.21, "PBEsol": 7.36, "RPBE": 6.86}, "the_methods": "agree that it costs energy", "spread_eV": 0.5, "spread_%_of_r²SCAN's": 7.0, "moments_in_r²SCAN_μB": {"free F": 1, "the slab that is left": 0.92}, "note": "The slab that is left has 0.9 μB in PBEsol and 0.9 μB in RPBE."}, "trials_in_r²SCAN": [{"kick_eV": 7.772, "outcome": "F comes clear, but would fall back", "after_fs": 64, "steps_calculated": 35, "highest_rise_Å": 2.91, "kinetic_energy_along_the_normal_eV": 0.68, "binding_that_remains_eV": 0.89, "spare_eV": -0.31, "gained_by_changes_of_spin_state_eV": 0.01, "drift_of_the_total_energy_%_of_the_kick": 1.2}, {"kick_eV": 8.199, "outcome": "F leaves", "after_fs": 61, "steps_calculated": 37, "highest_rise_Å": 3.1, "kinetic_energy_along_the_normal_eV": 1.12, "binding_that_remains_eV": 0.86, "spare_eV": 0.2, "gained_by_changes_of_spin_state_eV": 0.01, "drift_of_the_total_energy_%_of_the_kick": 0.7}, {"kick_eV": 10.36, "outcome": "F leaves", "after_fs": 40, "steps_calculated": 35, "highest_rise_Å": 2.95, "kinetic_energy_along_the_normal_eV": 3.56, "binding_that_remains_eV": 0.85, "spare_eV": 2.66, "gained_by_changes_of_spin_state_eV": 0.01, "drift_of_the_total_energy_%_of_the_kick": 0.6}], "the_slowest_flight_that_left": {"about": "In r²SCAN, after the kick of 8.199 eV. The rise, the kinetic energy and the pull are along the normal, for the centre of mass of the kicked atoms with any ligands that hung on them, less any that have broken away. Their moment is that within the PAW spheres, which hold only part of it.", "columns": ["fs", "rise_Å", "kinetic_energy_eV", "the_cell's_potential_energy_eV", "pull_back_eV_per_Å", "moment_μB"], "rows": [[6.16, 0.53, 6.32, 1.84, 4.59, 0.0], [13.51, 1.07, 4.14, 3.81, 3.55, 0.0], [21.03, 1.51, 2.78, 5.04, 2.67, 0.0], [32.28, 2.04, 1.76, 6.13, 1.3, 0.4], [45.99, 2.57, 1.29, 6.55, 0.55, 0.47], [58.79, 3.02, 1.14, 6.53, 0.27, 0.5]], "hardest_pull_eV_per_Å": 4.59, "at_a_rise_of_Å": 0.53, "as_F_comes_clear": {"angle_from_the_normal_deg": 0, "kinetic_energy_of_its_sideways_motion_eV": 0.0, "kinetic_energy_of_the_slab_eV": 0.57, "largest_move_of_an_atom_of_the_slab_Å": 0.44}}, "least_energy_of_a_particle_that_could_give_the_kick": {"about": "By the kinematics of one elastic head-on collision, from the r²SCAN threshold. They hold only for one direct hit from behind the atom, as by an electron that has crossed a thin foil, and aren't thresholds for a plasma's ions.", "an_ion_eV": {"He": 14.0, "Ne": 8.04, "Ar": 9.19, "Kr": 13.3, "Xe": 18.2}, "an_electron_keV": 65.4}, "tests_of_the_method": {"The frozen removal energy in r²SCAN on a Γ-centred 3×3 mesh": {"eV": 7.18, "difference_eV": -0.01, "difference_%": -0.2}}, "structure": {"about": "In Å, with atoms counted from 0.", "cell": [[11.281, 0.0, 0.0], [0.0, 11.281, 0.0], [0.0, 0.0, 25.6]], "symbols": ["Al", "Al", "Al", "Al", "Al", "Al", "Al", "Al", "Al", "Al", "Al", "Al", "Al", "Al", "Al", "Al", "Al", "Al", "Al", "Al", "Al", "Al", "Al", "Al", "Al", "Al", "Al", "Al", "Al", "Al", "Al", "Al", "Al", "Al", "Al", "Al", "Al", "Al", "Al", "Al", "Al", "Al", "Al", "Al", "Al", "Al", "Al", "Al", "Al", "Al", "Al", "Al", "Al", "Al", "Al", "Al", "Al", "Al", "Al", "Al", "Al", "Al", "Al", "Al", "Al", "Al", "Al", "Al", "Al", "Al", "Al", "Al", "Al", "Al", "Al", "Al", "Al", "Al", "Al", "Al", "F", "F", "F", "F", "F", "F", "F", "F"], "positions": [[1.41, 1.41, 2.0], [1.41, 4.23, 2.0], [1.41, 7.051, 2.0], [1.41, 9.871, 2.0], [4.23, 1.41, 2.0], [4.23, 4.23, 2.0], [4.23, 7.051, 2.0], [4.23, 9.871, 2.0], [7.051, 1.41, 2.0], [7.051, 4.23, 2.0], [7.051, 7.051, 2.0], [7.051, 9.871, 2.0], [9.871, 1.41, 2.0], [9.871, 4.23, 2.0], [9.871, 7.051, 2.0], [9.871, 9.871, 2.0], [2.82, 2.82, 3.994], [2.82, 5.64, 3.994], [2.82, 8.461, 3.994], [2.82, 0.0, 3.994], [5.64, 2.82, 3.994], [5.64, 5.64, 3.994], [5.64, 8.461, 3.994], [5.64, 0.0, 3.994], [8.461, 2.82, 3.994], [8.461, 5.64, 3.994], [8.461, 8.461, 3.994], [8.461, 0.0, 3.994], [0.0, 2.82, 3.994], [0.0, 5.64, 3.994], [0.0, 8.461, 3.994], [0.0, 0.0, 3.994], [4.247, 4.228, 6.096], [4.22, 7.051, 6.064], [7.054, 4.227, 6.083], [7.051, 7.051, 6.041], [9.857, 4.227, 6.114], [9.88, 7.051, 6.066], [1.413, 4.215, 6.057], [1.415, 7.051, 6.035], [5.642, 5.669, 8.12], [5.642, 8.433, 8.12], [8.453, 5.665, 8.13], [8.453, 8.436, 8.13], [0.035, 5.632, 8.079], [0.035, 8.47, 8.079], [2.779, 5.645, 8.072], [2.779, 8.457, 8.072], [8.214, 7.051, 11.779], [7.007, 9.756, 10.166], [10.066, 7.05, 10.065], [9.968, 9.86, 10.036], [1.471, 7.051, 10.163], [1.402, 9.868, 10.172], [4.152, 7.051, 10.061], [4.135, 9.799, 10.067], [4.247, 9.873, 6.097], [4.244, 12.691, 6.091], [7.054, 9.875, 6.083], [7.053, 12.691, 6.065], [9.856, 9.875, 6.114], [9.865, 12.691, 6.093], [1.413, 9.887, 6.057], [1.41, 12.691, 6.032], [5.639, 11.3, 8.176], [5.639, 14.083, 8.176], [8.447, 11.308, 8.173], [8.447, 14.075, 8.172], [0.044, 11.293, 8.092], [0.044, 14.089, 8.092], [2.792, 11.287, 8.102], [2.792, 14.096, 8.102], [7.05, 12.691, 12.059], [7.007, 15.626, 10.167], [9.934, 12.691, 10.149], [9.968, 15.522, 10.036], [1.409, 12.691, 10.197], [1.402, 15.515, 10.172], [4.152, 12.691, 10.16], [4.135, 15.583, 10.067], [5.301, 12.691, 11.579], [7.106, 5.692, 11.426], [7.05, 10.972, 11.517], [7.105, 8.408, 11.424], [7.051, 14.411, 11.518], [7.05, 12.69, 13.7], [8.795, 12.691, 11.579], [8.433, 7.052, 13.413]], "held_atoms": [0, 1, 2, 3, 4, 5, 6, 7, 8, 9, 10, 11, 12, 13, 14, 15, 16, 17, 18, 19, 20, 21, 22, 23, 24, 25, 26, 27, 28, 29, 30, 31], "kicked_atoms": [85], "direction_of_the_kick": [0, 0, 1], "moves_of_over_0.2_Å_by_the_end_of_the_trial_at_8.199_eV": {"Al 72": [0.0, 0.0, 0.44], "F 80": [-0.02, 0.0, 0.27], "F 82": [0.0, -0.04, 0.23], "F 84": [0.0, 0.04, 0.22], "F 85": [0.0, 0.0, 3.1], "F 86": [0.02, 0.0, 0.27]}}, "run_times": ["r²SCAN relaxation in VASP (88 atoms): 1,805 s on 32 vCPUs (AMD EPYC).", "single point in VASP (r²SCAN), 7 runs (87 to 88 atoms): 314 to 2,401 s each on 32 vCPUs (AMD EPYC, Intel Xeon).", "single points of a free atom or molecule in VASP, in several spin states (r²SCAN) (1 atoms): 45 s on 16 vCPUs (AMD EPYC).", "a leg of a r²SCAN trajectory in VASP, 5 runs (88 atoms): 3,970 to 10,658 s each on 32 vCPUs (AMD EPYC, Intel Xeon).", "single points in VASP (r²SCAN, r²SCAN+rVV10, PBEsol, RPBE), 2 runs (87 to 88 atoms): 359 to 1,642 s each on 32 vCPUs (AMD EPYC).", "single points of a free atom or molecule in VASP, in several spin states (r²SCAN, r²SCAN+rVV10, PBEsol, RPBE) (1 atoms): 59 s on 16 vCPUs (AMD EPYC).", "r²SCAN single point in VASP, with Bader's charges by critic2 (88 atoms): 229 s on 32 vCPUs (AMD EPYC)."]}